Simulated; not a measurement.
{"formula": "TeSe2O6", "space_group": "P2_1/c", "property": "Seebeck coefficient against doping and temperature", "of": {"carriers": "electrons"}, "method": {"name": "Boltzmann equation at a constant relaxation time, on HSE06's bands with spin–orbit coupling, as our own script fitted them to its levels and r²SCAN's", "program": "The DFT code and BoltzTraP2 26.3.1", "known_error": "In our only tests with gaps over 1 eV in r²SCAN, on three oxides and TiCoSb, whose gaps reach 2.2 eV, it fell short of all 14 measured coefficients, typically by a third. Our checks add no k-points between the lines that a note describes, so a value can occasionally be off by several times what they show, above all where many bands cross near an edge, as in a supercell."}, "notes": ["Each mass is that of one parabolic band with as many electrons and the same conductivity or Seebeck coefficient.", "The values without an axis are for grains of all orientations side by side. In so low a symmetry the axes are the conductivity's principal ones, which are found anew at each doping and temperature.", "While one sign of carrier conducts, the coefficient depends on how the relaxation time changes with energy, and not on its length. The second set of values has scattering in proportion to the density of states, which in doped crystals missed measurements by more, nearly always falling short, and sometimes had the wrong sign.", "Doping only moves the Fermi level in the static crystal's bands, which is crude at 10²¹ per cm³. Phonon drag and polarons are left out, and whether the crystal can be so doped or so heated isn't calculated.", "The remaining notes are on the crystal's structure and ground state.", "The gap in r²SCAN is typically 20 to 30% too narrow, by our tests.", "With spin–orbit coupling a gap in r²SCAN is usually too narrow, so it needn't be nearer the real one than the gap without."], "caution": "Some of these results are doubtful; see the notes after them.", "values": {"net_doping_per_cm3": [1e+18, 1e+19, 1e+20, 1e+21], "seebeck_coefficient_microvolt_per_K": {"300 K": [-410, -221, -92, -55], "600 K": [-541, -348, -186, -95], "900 K": [-639, -442, -260, -123]}, "seebeck_coefficient_with_scattering_by_density_of_states_microvolt_per_K": {"300 K": [-352, -164, -18, 26], "600 K": [-445, -250, -75, 17], "900 K": [-520, -323, -136, -8]}, "seebeck_coefficient_by_axis_microvolt_per_K": {"best conducting": {"300 K": [-408, -219, -88, -60], "600 K": [-534, -341, -178, -100], "900 K": [-630, -434, -252, -127]}, "second": {"300 K": [-413, -224, -98, -52], "600 K": [-550, -357, -196, -90], "900 K": [-649, -452, -270, -118]}, "third": {"300 K": [-408, -219, -90, -50], "600 K": [-537, -343, -181, -95], "900 K": [-637, -441, -260, -133]}}, "conductivity_over_relaxation_time_1e18_per_ohm_m_s": {"300 K": [0.063, 0.62, 5.2, 29], "600 K": [0.05, 0.49, 4.3, 25], "900 K": [0.036, 0.35, 3.3, 22]}, "conductivity_over_relaxation_time_by_axis_1e18_per_ohm_m_s": {"best conducting": {"300 K": [0.099, 0.96, 7.8, 40], "600 K": [0.075, 0.74, 6.3, 35], "900 K": [0.052, 0.51, 4.7, 30]}, "second": {"300 K": [0.074, 0.73, 6.3, 39], "600 K": [0.061, 0.6, 5.4, 34], "900 K": [0.046, 0.46, 4.2, 29]}, "third": {"300 K": [0.018, 0.17, 1.4, 7.0], "600 K": [0.014, 0.13, 1.1, 6.4], "900 K": [0.0096, 0.095, 0.87, 5.7]}}, "fermi_level_above_the_conduction_band_bottom_eV": {"300 K": [-0.06, 0.01, 0.12, 0.31], "600 K": [-0.19, -0.06, 0.08, 0.28], "900 K": [-0.36, -0.18, 0.01, 0.24]}, "conductivity_mass_in_electron_masses": {"300 K": [0.44, 0.46, 0.54, 0.98], "600 K": [0.56, 0.57, 0.66, 1.1], "900 K": [0.79, 0.79, 0.87, 1.3]}, "seebeck_mass_in_electron_masses": {"300 K": [0.52, 0.53, 0.7, 1.9], "600 K": [0.72, 0.74, 0.91, 1.7], "900 K": [1.0, 1.0, 1.1, 1.6]}, "highest_power_factor_over_relaxation_time_1e10_W_per_m_K2_s": {"300 K": 8.8, "600 K": 23, "900 K": 34}, "doping_at_that_power_factor_per_cm3": {"300 K": 1e+21, "600 K": 9e+20, "900 K": 7e+20}, "seebeck_coefficient_at_that_power_factor_microvolt_per_K": {"300 K": -55, "600 K": -100, "900 K": -142}, "with_a_coefficient_of_at_least_100_microvolt_per_K": {"highest_power_factor_over_relaxation_time_1e10_W_per_m_K2_s": {"300 K": 4.1}, "doping_at_that_power_factor_per_cm3": {"300 K": 8e+19}, "seebeck_coefficient_at_that_power_factor_microvolt_per_K": {"300 K": -100}}, "gap_of_these_bands_eV": 2.71}, "structure": {"cell": {"a": 4.93, "b": 8.901, "c": 7.157, "beta": 109.36}, "sites": [["Te", "2a", 0, 0, 0], ["Se", "4e", 0.3584, 0.1459, 0.6765], ["O", "4e", 0.0958, 0.0486, 0.7306], ["O", "4e", 0.2504, 0.1723, 0.1893], ["O", "4e", 0.37, 0.6478, 0.5986]], "relaxed_in": "r²SCAN", "starting_structure": "a calculated one from the Open Quantum Materials Database"}, "ground_state": {"method": "r²SCAN", "program": "dft", "energy_above_hull_meV_per_atom": 72, "magnetic_order": "none"}, "notes_on_the_results": {"notes": ["The bands are r²SCAN's, corrected by a fit to HSE06's own levels at 37 k-points. Near the edges the fit misses a point that is left out of it by about 2 meV, on average.", "The bands have a gap of 2.71 eV, against a gap of 2.06 eV in r²SCAN with spin–orbit coupling.", "Within 0.3 eV of their bottom, the conduction bands have minima at the zone-boundary point k = (0.5, 0, 0) (one valley) and at Γ (one valley, 0.15 eV higher). Here k is in the reciprocal axes of the conventional cell. Valleys with a barrier of under 15 meV between them count as one. Where two bands cross, the interpolation can make the crossing look like a valley.", "The sums count the calculated bands' states within 1.2 eV of the band edges, with BoltzTraP2's limit on the Fermi function's argument (fd._FD_XMAX) set to 60. For the second set, our script finds the mean squared velocity at each energy in bins of 0.005 meV, on up to eight randomly shifted k-meshes.", "BoltzTraP2 interpolated the bands from 1,405 k-points that symmetry leaves distinct, and misses further points near the edges by about 1 meV. The crystal's lattice planes lie up to 8.9 Å apart, so each k-point near a band edge was put on a line of 12 across the zone, at right angles to those planes. As a check, the sums were repeated with lines of half as many, and with a Fourier series that is smoother from one line to the next, each time with other random shifts. That changes the given tables of Seebeck coefficients and conductivities by 5% or less, with a coefficient's size taken as at least 86 μV/K and at most 500.", "The highest power factor is sought among the dopings of 10¹⁷ to 10²¹ per cm³ that give the coefficient the carriers' own sign, and leave the Fermi level within 0.5 eV of the gap. At 300 K it is still rising at one of those limits. At 300 K its coefficient is under 100 μV/K in size, so the carriers' own conduction of heat would leave a poor thermoelectric."]}, "run_times": {"this_property": ["r²SCAN+SOC single point with band energies, 9 runs (18 atoms, 40 k-points): from 14 s (bands at 7 k-points) to 43 s (bands at 78 k-points) on 16 vCPUs (AMD EPYC), summing to 5.1 min.", "Gaussian-process model of a hybrid's correction to the bands, 3 runs: 2 s each on 4 vCPUs (AMD EPYC), summing to 6 s.", "HSE06+SOC single point with band energies, 2 runs (18 atoms, 12 k-points, light settings): 1.9 min (bands at 12 k-points) and 2.6 min (bands at 18 k-points) on 16 vCPUs (AMD EPYC).", "r²SCAN+SOC single point with band energies, 11 runs (18 atoms, 40 k-points): from 46 s to 3.0 min (both of those: bands at 87 k-points) on 16 vCPUs (Intel Xeon), summing to 16 min.", "BoltzTraP2, band interpolation and Boltzmann transport, 3 runs (18 atoms, 6 bands): from 24 s (1,139 irreducible k-points) to 26 s (1,405 irreducible k-points) on 4 vCPUs (AMD EPYC), summing to 75 s.", "BoltzTraP2, band interpolation and search for valleys (18 atoms, 6 bands, 451 irreducible k-points): 6 s on 4 vCPUs (AMD EPYC).", "Together these used 7.0 vCPU-hours."]}}